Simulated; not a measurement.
{"formula": "Mg8InAl2", "space_group": "Imm2", "property": "orbital make-up of the electronic states", "method": {"name": "r²SCAN, with Löwdin's projections of the states", "program": "our DFT code", "known_error": "In our tests on 61 crystals, our DFT code and VASP agreed within 0.05 eV on a centre and 1 point on a share nine times in ten, but another choice of orbitals often changes a share by 10 to 60% of itself, and typically moves a centre by 0.1 eV, or by 0.3 for an early metal's d and 0.7 for a metal's p."}, "notes": ["Our DFT code projects the states on free atoms' orbitals, made orthogonal by Löwdin's method, and our own script averages over energy, so counts and shares are approximate.", "A shell's centre is the mean energy of the middle 80% of its filled states, over all its element's atoms, and its marks are the means around their 10% and 90% points. Its count includes its share of the bonds, so a formally empty shell has one too.", "Energies are from the Fermi level, and states are counted down to −17 eV. A shell may have gaps between its marks, so its centre is a mean and needn't be a level. Weight in a distant band can pull a mark far out, and the centre too.", "Densities of states are of both spins, and are converged to about 5%, except beside narrow peaks and in dips. Those at the Fermi level are averaged over about 0.1 eV, so beside a steep edge they take in its tail.", "These states are calculated without spin–orbit coupling, which would split In 5p."], "caution": "Some of these results are doubtful; see the notes after them.", "values": {"filled_shells": {"In 5s": {"electrons_per_atom": 1.7, "centre_eV": -5.98, "lower_mark_eV": -7.8, "upper_mark_eV": -2.3}, "In 5p": {"electrons_per_atom": 3.9, "centre_eV": -2.47, "lower_mark_eV": -4.9, "upper_mark_eV": -0.6}, "Al 3p": {"electrons_per_atom": 3.7, "centre_eV": -2.45, "lower_mark_eV": -4.8, "upper_mark_eV": -0.6}}, "states_at_the_fermi_level_per_eV_per_atom": 0.36, "mean_states_per_eV_per_atom_in_ranges_from_the_fermi_level": {"−1.5 to 0 eV": 0.35, "−0.3 to 0 eV": 0.34, "0 to 0.3 eV": 0.37, "0 to 1.5 eV": 0.39}, "shares_at_the_fermi_level_percent": {"Al 3p": 28, "In 5p": 14, "In 5s": 1, "the rest": 56}, "states_at_the_fermi_level_per_eV_per_atom_of_its_element": {"In 5s": 0.054, "In 5p": 0.56, "Al 3p": 0.55}}, "structure": {"cell": {"a": 4.764, "b": 14.191, "c": 7.07}, "sites": [["Mg", "2a", 0, 0, 0], ["Mg", "2b", 0, 0.5, 0.2003], ["Mg", "4d", 0, 0.1628, 0.6854], ["Mg", "4d", 0, 0.2022, 0.1457], ["Mg", "4d", 0, 0.3749, 0.8527], ["In", "2a", 0, 0, 0.4194], ["Al", "4d", 0, 0.3406, 0.4424]], "relaxed_in": "r²SCAN", "starting_structure": "a calculated one from the Alexandria database"}, "ground_state": {"method": "r²SCAN", "program": "our DFT code", "energy_above_hull_meV_per_atom": 52, "magnetic_order": "none"}, "notes_on_the_results": {"notes": ["Within 1.5 eV of the Fermi level the density of states, per eV and atom and averaged over about 0.1 eV, is highest (0.47) at the upper end of that range. Within 1.5 eV of the Fermi level it is lowest (0.33) at −0.20 eV.", "The rest of the states lies in shells that aren't named, such as most elements' outer s, or in no orbital, as between the atoms. At the Fermi level it is so large that the named shells are a poor description. Most metals' empty p shells aren't projected on, so their neighbours' counts and shares take in part of that weight."]}, "run_times": {"this_property": ["Our DFT code, r²SCAN single point with density of states (11 atoms, 8×8×8 k-mesh, 15×15×15 k-mesh for the density of states): 96 s on 16 vCPUs (Intel Xeon)."]}}